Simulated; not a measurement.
{"formula": "EuS", "space_group": "Fm-3m", "property": "sound speeds, the Debye temperature, and rough estimates of the thermal conductivity", "method": {"name": "Christoffel's equation for sound, starting from the crystal as relaxed in vdW-DF3-opt2", "program": "VASP 6.6.1", "run_in": "vdW-DF3-opt2", "by_quantity": ["Debye temperature, longitudinal speed of sound, transverse speed of sound: vdW-DF3-opt2, from the elastic constants"], "in_general": "The elastic constants, from strained cells in the ground state's own method, give the speeds and the Debye temperature. Cahill's model gives the conductivity of a glass, and Slack's formula a rough one for the crystal, with no scattering calculated and the anharmonicity guessed from Poisson's ratio. In our test on 51 measured crystals, with r²SCAN's elastic constants, Slack's was typically off by a factor of 2.6, either way. The ground state's own program gives the stresses. Our own scripts fit the elastic constants to them, and apply the published formulas.", "caveats": ["The ground state's runs didn't search the filling of the open d or f shell, so a state of lower energy, perhaps with a gap, may have been missed."]}, "structure": {"cell": {"a": 5.781}, "sites": [["Eu", "4a", 0, 0, 0], ["S", "4b", 0.5, 0.5, 0.5]], "relaxed_in": "vdW-DF3-opt2", "starting_structure": "a measured one from the Crystallography Open Database"}, "values": {"longitudinal_sound_speed_of_a_polycrystal_in_km/s": 4.29, "shear_sound_speed_of_a_polycrystal_in_km/s": 2.6, "Debye_mean_of_the_sound_speeds_in_km/s": 2.8, "highest_sound_speed_in_any_direction_in_km/s": 5.02, "lowest_sound_speed_in_any_direction_in_km/s": 2.14, "acoustic_impedance_of_a_polycrystal_in_MRayl": 27.1, "Debye_temperature_from_the_elastic_constants_in_K": 289, "least_lattice_thermal_conductivity_at_300_K_by_Cahill's_model_in_W/(m_K)": 0.6, "lattice_thermal_conductivity_at_300_K_by_Slack's_formula_in_W/(m_K)": null}, "notes_on_the_results": {"notes": ["Sound, from the elastic constants by VASP's vdW-DF3-opt2: in a polycrystal 4.29 km/s lengthwise and 2.60 in shear, from a bulk modulus of 59.1 GPa, a shear modulus of 42.8 GPa and a density of 6.33 g/cm³. Its acoustic impedance is 27.1 MRayl.", "The three waves' speeds in km/s are 5.02, 2.14 and 2.14 along a. Over all directions they range from 2.14 to 5.02.", "Debye temperature: 289 K, from a mean speed of 2.80 km/s, which is over the single crystal's directions and weights the slowest waves most.", "Cahill's model gives 0.60 W/(m K) at 300 K for the conductivity that its lattice would have as a glass, which is roughly the least that it could have.", "In vdW-DF3-opt2 it is a metal, whose electrons carry and scatter heat, so Slack's estimate is left out."]}, "run_times": {"this_calculation": ["The learned potential PET-OMat, finite-difference Hessian to precondition DFT's relaxation, 3 runs (2 atoms): 1 s each on 4 vCPUs (AMD EPYC), summing to 3 s.", "VASP, vdW-DF3-opt2 relaxation in a fixed cell for the elastic constants, 3 runs (2 atoms, 20×20×20 k-mesh, spin-polarised, 1 step): 3.6 to 5.4 min each on 16 vCPUs (AMD EPYC), summing to 13 min.", "Together these used 3.6 vCPU-hours."]}}